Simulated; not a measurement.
{"formula": "WTe2", "space_group": "P6_3/mmc", "property": "lattice thermal conductivity", "of": {"temperature_K": 600}, "method": {"name": "the phonons' Boltzmann equation with three-phonon, four-phonon and isotope scattering, and wave-like tunnelling between branches, on forces from r²SCAN+rVV10", "program": "The DFT code, phono3py 4.13 and FourPhonon 1.3, with our own scripts for the force constants", "known_error": "In our test of r²SCAN+rVV10 near 300 K on 14 crystals of layers or chains, and none of molecules, it was typically a factor of 1.4 from the measured value, and mostly too high."}, "notes": ["The conductivity is a mean over directions, for the perfect lattice as it is at 0 K, whether or not that survives to this temperature.", "The force constants were fitted to the forces in 92 randomly displaced supercells, with Born charges found by perturbation theory with r²SCAN.", "Across weak bonds the value is the least sure: in three layered crystals, other random supercells moved it by 11 to 24%, and the ratio of the best direction to the worst by up to 37%.", "The strongest bonds set the cubic forces' share, which says little of a loosely held atom.", "The carriers' medians are weighted by the heat that each mode carries, and that of the free path needn't be the product of the other two. These medians follow whichever modes still carry the heat, so more scattering can raise them.", "The carriers' speed along a direction is only its part that way, and the figures that name no direction are of the mean.", "Branches are counted from the lowest at each wavevector.", "The phonons' mesh has 2,205 wavevectors, and a listed mode's share of the heat is that of all its equivalent wavevectors together. The modes nearest Γ also stand for the longer waves that the mesh misses, so their shares, and those of the lowest frequencies, depend on the mesh.", "The grains' walls are taken to scatter every phonon.", "Wavevectors q are in the reciprocal axes of the conventional cell.", "The values leave out spin–orbit coupling.", "The remaining notes are on the crystal's structure and ground state.", "A real form can lie above another if it is made at high pressure or temperature. DFT can also misrank two forms, as r²SCAN puts rutile above anatase, and hcp Co above bcc.", "Without spin–orbit coupling, a narrow gap in r²SCAN+rVV10 of a compound of Sb, Te, Hg or Tl can be too wide as well as too narrow.", "With spin–orbit coupling a gap in r²SCAN+rVV10 is usually too narrow, so it needn't be nearer the real one than the gap without."], "caution": "The crystal's structure or ground state is in some doubt; see the notes after the results.", "values": {"conductivity_W_per_m_K": 8.8, "conductivity_by_axis_W_per_m_K": {"a": 13, "b": 13, "c": 1.1}, "isotopically_pure_conductivity_W_per_m_K": 8.9, "conductivity_in_100_nm_grains_W_per_m_K": 5.4, "lattice_thermal_diffusivity_mm2_per_s": 5.5, "isochoric_heat_capacity_MJ_per_m3_K": 1.59, "heat_carriers": {"median_free_path_nm": 58, "median_speed_km_per_s": 2.1, "median_lifetime_ps": 23, "percent_of_heat_capacity_that_carries_half_the_heat": 3.1}, "heat_carriers_along_the_best_direction": {"median_speed_km_per_s": 1.7, "median_lifetime_ps": 22, "percent_of_heat_capacity_that_carries_half_the_heat": 2.1}, "heat_carriers_along_the_worst_direction": {"median_speed_km_per_s": 0.88, "median_lifetime_ps": 64, "percent_of_heat_capacity_that_carries_half_the_heat": 0.22}, "frequency_below_which_heat_is_carried_cm-1": {"50%": 49, "90%": 86}, "percent_of_heat_by_frequency_cm-1": {"0 to 20": 10, "20 to 30": 16, "30 to 40": 14, "40 to 50": 12, "50 to 60": 13, "60 to 70": 13, "70 to 80": 9, "80 to 90": 5, "90 to 100": 4, "over 100": 4}, "percent_of_heat_by_branch": {"1": 16, "2": 15, "3": 20, "4": 14, "5": 19, "6": 13, "7 to 18": 3}, "modes_that_carry_the_most_heat": [{"branch": 3, "at": "q = (1/21, 0, 1/5)", "equivalent_wavevectors": 12, "frequency_cm-1": 21, "speed_km_per_s": 3.5, "lifetime_ps": 99, "percent_of_heat": 3.3}, {"branch": 3, "at": "q = (1/21, 0, 0)", "equivalent_wavevectors": 6, "frequency_cm-1": 19, "speed_km_per_s": 3.7, "lifetime_ps": 130, "percent_of_heat": 2.7}, {"branch": 5, "at": "q = (1/21, 0, 2/5)", "equivalent_wavevectors": 12, "frequency_cm-1": 24, "speed_km_per_s": 2.8, "lifetime_ps": 70, "percent_of_heat": 1.4}, {"branch": 5, "at": "q = (2/21, 1/21, 1/5)", "equivalent_wavevectors": 24, "frequency_cm-1": 50, "speed_km_per_s": 3.2, "lifetime_ps": 30, "percent_of_heat": 1.3}, {"branch": 5, "at": "q = (1/21, 1/21, 1/5)", "equivalent_wavevectors": 12, "frequency_cm-1": 34, "speed_km_per_s": 3.4, "lifetime_ps": 43, "percent_of_heat": 1.2}, {"branch": 2, "at": "q = (1/21, 0, 1/5)", "equivalent_wavevectors": 12, "frequency_cm-1": 14, "speed_km_per_s": 2.1, "lifetime_ps": 98, "percent_of_heat": 1.2}, {"branch": 5, "at": "q = (2/21, 1/21, 2/5)", "equivalent_wavevectors": 24, "frequency_cm-1": 51, "speed_km_per_s": 3.0, "lifetime_ps": 26, "percent_of_heat": 1.1}, {"branch": 5, "at": "q = (2/21, 0, 1/5)", "equivalent_wavevectors": 12, "frequency_cm-1": 39, "speed_km_per_s": 3.4, "lifetime_ps": 38, "percent_of_heat": 1.0}], "heat_capacity_weighted_anharmonic_linewidth_percent_of_frequency": 0.75, "cubic_forces_at_classical_thermal_displacements_percent_of_harmonic": 18, "four_phonon_percent_of_heat_carrying_phonons_scattering": 7, "tunnelling_percent_of_conductivity": 0}, "structure": {"cell": {"a": 3.539, "c": 14.212}, "sites": [["W", "2c", "1/3", "2/3", 0.25], ["Te", "4f", "1/3", "2/3", 0.6234]], "relaxed_in": "r²SCAN+rVV10", "starting_structure": "a calculated one from the Materials Project"}, "ground_state": {"method": "r²SCAN+rVV10", "program": "dft", "energy_above_hull_meV_per_atom": 30, "magnetic_order": "none"}, "notes_on_the_results": {"notes": ["The conductivity would be 9% higher without four-phonon scattering, and 11% lower in the relaxation-time approximation.", "Our own correction for the longest sound waves, which phono3py's mesh samples poorly, gives 5% of the conductivity.", "A separate calculation of its harmonic spectrum, by frozen waves, found no imaginary mode at its own wavevectors.", "The remaining notes are on the crystal's structure and ground state.", "The crystal lies 30 meV per atom above another structure of this formula, one from the Materials Project in space group Pmn2_1."]}, "run_times": {"this_property": ["Drawing of randomly displaced supercells: 1 s on 4 vCPUs (AMD EPYC).", "r²SCAN+rVV10 single point, 80 runs: from 9 s (24 atoms, 15 k-points) to 20 s (30 atoms, 24 k-points) on 16 vCPUs (AMD EPYC), summing to 17 min.", "r²SCAN+rVV10 single point, 16 runs (18 atoms): from 13 s (18 k-points) to 18 s (20 k-points) on 4 vCPUs (AMD EPYC), summing to 4.1 min.", "r²SCAN DFPT permittivity and Born charges with their ground state (6 atoms, 243 k-points, 243-point k-mesh for the density and further k-points of its own for the field's response): 17 s on 16 vCPUs (AMD EPYC).", "phono3py and FourPhonon, phonon Boltzmann transport with three-phonon scattering and randomly sampled four-phonon processes, after a fit of force constants to given forces (6 atoms, 2,205 three-phonon q-points): 4.7 min on 16 vCPUs (AMD EPYC).", "Together these used 6.2 vCPU-hours."]}}